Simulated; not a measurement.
{"formula": "Nb3IBr7", "space_group": "P3m1", "property": "magnetic ground state among collinear orders", "method": {"name": "r²SCAN+rVV10", "program": "dft", "known_error": "On insulators without a U in our tests, it told rightly whether a magnet has a net moment or is an antiferromagnet in 124 of 135, missed measured ordered moments by 0.4 μB on average, and gave an order to 9 of 22 that really have none. Its competing phases and elements may have used any of our builds. Put on one zero, their energies agreed within 0.13 meV per atom in nine of ten, but about one magnetic run in fifty ended in another state."}, "notes": ["The moments are spins alone, and a site's is that within a sphere whose radius is about 0.4 of its atom's shortest bond.", "The values with spin–orbit coupling rest on a further run, with no atom moved and the spins started along c. All the others leave it out."], "caution": "Some of these results are doubtful; see the notes after them.", "values": {"magnetic_order": "antiferromagnetic", "kind_of_order_is_decided_in_this_method": true, "net_moment_μB_per_formula_unit": 0.0, "site_moments_μB": {"Nb": [0.18, -0.18]}, "with_spin_orbit": {"sizes_of_spin_moments_μB": {"Nb": 0.18}}, "without_it_on_the_same_k_points": {"sizes_of_spin_moments_μB": {"Nb": 0.18}}, "list_of_orders": [{"order": "the ground state's order (spins opposed in none of the Nb–Nb pairs at 4.25 Å and all at 6.92 Å)", "energy_meV_per_magnetic_atom": -3.2}, {"order": "spins opposed in 2/3 of the Nb–Nb pairs at 4.25 Å and all at 6.92 Å", "energy_meV_per_magnetic_atom": -1.9}, {"order": "parallel spins", "energy_meV_per_magnetic_atom": 0}, {"order": "spins opposed in 2/3 of the Nb–Nb pairs at 4.25 Å and none at 6.92 Å", "energy_meV_per_magnetic_atom": 1.4}]}, "structure": {"cell": {"a": 7.139, "c": 6.912}, "sites": [["Nb", "3d", 0.1351, 0.8649, 0], ["I", "1a", 0, 0, 0.3127], ["Br", "1b", "1/3", "2/3", 0.7925], ["Br", "3d", 0.502, 0.498, 0.2053], ["Br", "3d", 0.8324, 0.1676, 0.7484]], "relaxed_in": "r²SCAN+rVV10", "starting_structure": "a calculated one from the Alexandria database"}, "ground_state": {"method": "r²SCAN+rVV10", "program": "dft", "energy_above_hull_meV_per_atom": 10}, "notes_on_the_results": {"notes": ["By their coarse meshes of k-points, the list's energies can be several meV off.", "Spins are parallel out to 6.22 Å, and opposed in all of the Nb–Nb pairs at 6.91 Å and in none at 7.14 Å. The spins form alternating (001) layers, 6.9 Å apart.", "This is the lowest state found from 14 collinear starts. The list's distances and energies, per Nb, are from rougher runs with fewer k-points, on the structure relaxed from parallel spins. With the two compared states relaxed and with the full k-points, this state lies 3.2 meV per Nb below parallel spins. The list leaves out the state without moments, which lies at +32.", "Where a spin is spread over several atoms, as here, the gap in r²SCAN+rVV10 was typically about half of HSE06's in our tests."]}}